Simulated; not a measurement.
{"formula": "Ag2MgGeS4", "space_group": "Pmn2_1", "property": "phonon spectrum", "method": {"name": "harmonic phonons by finite displacements in r²SCAN", "program": "The DFT code for the forces and phonopy 4.13 for the interpolation, with our own scripts for the force constants and sums", "known_error": "In our tests of r²SCAN on insulators without moments, the highest optical frequency at Γ, without any longitudinal shift, was typically 1.3% from the measured one (91 crystals) and the entropy at 298 K 1.2% (62), with nine in ten within about 6 and 4%, but one soft polar mode was 30% too low."}, "notes": ["The force constants are from frozen waves at 8 distinct wavevectors, on a superlattice that is at least 13 Å across.", "The LO–TO splitting is from Born charges and ε∞ found by perturbation theory with r²SCAN.", "The optical frequencies at Γ are without the shift of the longitudinal modes.", "The sums over the modes are given whether or not the crystal survives to each temperature, and leave out anharmonicity and thermal expansion.", "An instability between the calculated wavevectors could be missed, as could a weak one to a uniform strain.", "The Debye temperature is that of a Debye spectrum with the same mean frequency, and can lie far from the usual one, which rests on the sound waves.", "The dispersion's lines are in the reciprocal axes of the conventional cell, and run from Γ up to the wave that doubles the primitive cell. A point with * is interpolated, which is least sure for the lowest branches, and can make a real mode imaginary. At ζ = 0 the longitudinal modes have their shift for that direction.", "Wavevectors q are in the reciprocal axes of the conventional cell.", "The remaining notes are on the crystal's structure and ground state.", "r²SCAN puts Cu's and Ag's filled d levels too high, so such a compound's gap is typically 0.6 to 1.1 eV too narrow, and can close."], "structure": {"cell": {"a": 7.688, "b": 7.071, "c": 6.581}, "sites": [["Ag", "4b", 0.2413, 0.174, 0], ["Mg", "2a", 0, 0.3541, 0.4787], ["Ge", "2a", 0, 0.6713, 0.9849], ["S", "2a", 0, 0.3826, 0.8527], ["S", "2a", 0, 0.6659, 0.3224], ["S", "4b", 0.2366, 0.8291, 0.8824]], "relaxed_in": "r²SCAN", "starting_structure": "a calculated one from the Alexandria database"}, "values": {"has_imaginary_modes": false, "highest_frequency_cm-1": 420, "optical_frequencies_at_gamma_cm-1": [32, 41, 48, 49, 51, 52, 55, 62, 62, 69, 73, 98, 110, 112, 114, 158, 163, 170, 172, 178, 188, 194, 208, 224, 229, 236, 241, 255, 260, 262, 264, 299, 302, 315, 324, 339, 339, 360, 361, 370, 372, 375, 385, 385, 391], "highest_longitudinal_frequency_at_gamma_cm-1": 417, "frequencies_at_zone_boundary_cm-1": {"q = (0, 1/2, 0)": [27, 30, 33, 40, 42, 44, 44, 47, 53, 64, 65, 72, 74, 76, 105, 108, 109, 115, 153, 154, 173, 174, 182, 186, 188, 210, 220, 239, 244, 245, 251, 252, 257, 262, 300, 302, 312, 326, 337, 343, 361, 361, 366, 370, 380, 386, 387, 420], "q = (0, 0, 1/2)": [32, 32, 38, 38, 44, 44, 46, 46, 58, 58, 62, 62, 68, 68, 111, 111, 118, 118, 160, 160, 171, 171, 174, 174, 198, 198, 231, 231, 244, 244, 255, 255, 274, 274, 301, 301, 315, 315, 343, 343, 365, 365, 370, 370, 382, 382, 402, 402], "q = (1/2, 1/2, 0)": [32, 32, 34, 34, 40, 40, 52, 52, 65, 65, 68, 68, 96, 96, 108, 108, 130, 130, 151, 151, 170, 170, 185, 185, 210, 210, 224, 224, 237, 237, 247, 247, 255, 255, 308, 308, 319, 319, 334, 334, 365, 365, 372, 372, 384, 384, 397, 397], "q = (0, 1/2, 1/2)": [32, 32, 40, 40, 43, 43, 48, 48, 58, 58, 70, 70, 72, 72, 106, 106, 123, 123, 161, 161, 169, 169, 174, 174, 200, 200, 232, 232, 244, 244, 252, 252, 271, 271, 301, 301, 316, 316, 342, 342, 365, 365, 368, 368, 391, 391, 395, 395], "q = (1/2, 0, 0)": [34, 34, 37, 37, 45, 45, 46, 46, 54, 54, 66, 66, 98, 98, 104, 104, 126, 126, 154, 154, 169, 169, 190, 190, 205, 205, 225, 225, 235, 235, 249, 249, 260, 260, 307, 307, 322, 322, 336, 336, 364, 364, 376, 376, 387, 387, 390, 390], "q = (1/2, 1/2, 1/2)": [34, 34, 37, 37, 46, 46, 50, 50, 57, 57, 64, 64, 99, 99, 112, 112, 139, 139, 160, 160, 167, 167, 173, 173, 213, 213, 225, 225, 238, 238, 245, 245, 260, 260, 305, 305, 324, 324, 335, 335, 364, 364, 380, 380, 384, 384, 392, 392], "q = (1/2, 0, 1/2)": [34, 34, 40, 40, 43, 43, 51, 51, 56, 56, 64, 64, 98, 98, 111, 111, 135, 135, 160, 160, 163, 163, 175, 175, 209, 209, 225, 225, 241, 241, 246, 246, 264, 264, 309, 309, 322, 322, 334, 334, 363, 363, 376, 376, 383, 383, 397, 397]}, "dispersion_cm-1": {"(ζ, 0, 0)": {"ζ = 0": [0, 0, 0, 32, 41, 48, 49, 51, 52, 55, 62, 62, 69, 73, 98, 110, 112, 114, 158, 163, 172, 178, 180, 188, 194, 213, 224, 229, 236, 241, 255, 260, 262, 264, 302, 315, 315, 324, 339, 339, 360, 370, 372, 375, 385, 385, 391, 392], "ζ = 1/4*": [20, 20, 33, 36, 43, 46, 49, 49, 55, 59, 66, 66, 78, 89, 100, 109, 114, 116, 156, 161, 169, 181, 185, 189, 193, 213, 220, 230, 233, 243, 249, 256, 261, 263, 306, 310, 316, 325, 338, 338, 362, 365, 374, 378, 384, 386, 390, 392], "ζ = 1/2": [34, 34, 37, 37, 45, 45, 46, 46, 54, 54, 66, 66, 98, 98, 104, 104, 126, 126, 154, 154, 169, 169, 190, 190, 205, 205, 225, 225, 235, 235, 249, 249, 260, 260, 307, 307, 322, 322, 336, 336, 364, 364, 376, 376, 387, 387, 390, 390]}, "(0, ζ, 0)": {"ζ = 0": [0, 0, 0, 32, 41, 48, 49, 51, 52, 55, 62, 62, 69, 73, 98, 111, 114, 115, 158, 163, 170, 172, 178, 188, 194, 208, 224, 229, 236, 242, 255, 260, 262, 264, 299, 302, 317, 324, 339, 344, 360, 361, 370, 372, 375, 385, 389, 417], "ζ = 1/4*": [19, 21, 32, 42, 45, 46, 49, 49, 52, 54, 63, 66, 67, 74, 103, 108, 112, 116, 155, 160, 171, 174, 179, 188, 190, 209, 221, 233, 240, 244, 254, 257, 260, 264, 300, 302, 314, 325, 338, 344, 360, 361, 370, 370, 378, 386, 388, 418], "ζ = 1/2": [27, 30, 33, 40, 42, 44, 44, 47, 53, 64, 65, 72, 74, 76, 105, 108, 109, 115, 153, 154, 173, 174, 182, 186, 188, 210, 220, 239, 244, 245, 251, 252, 257, 262, 300, 302, 312, 326, 337, 343, 361, 361, 366, 370, 380, 386, 387, 420]}, "(0, 0, ζ)": {"ζ = 0": [0, 0, 0, 32, 41, 48, 49, 51, 52, 55, 62, 62, 69, 73, 99, 110, 112, 114, 158, 163, 170, 172, 178, 188, 194, 208, 224, 236, 236, 241, 255, 260, 262, 271, 299, 302, 315, 332, 339, 339, 361, 361, 370, 372, 377, 385, 391, 416], "ζ = 1/4*": [22, 22, 33, 39, 44, 48, 49, 51, 56, 58, 59, 62, 67, 72, 95, 108, 115, 119, 157, 164, 170, 171, 182, 183, 186, 206, 226, 235, 238, 249, 255, 258, 264, 273, 300, 302, 311, 327, 340, 343, 362, 365, 368, 371, 378, 384, 394, 411], "ζ = 1/2": [32, 32, 38, 38, 44, 44, 46, 46, 58, 58, 62, 62, 68, 68, 111, 111, 118, 118, 160, 160, 171, 171, 174, 174, 198, 198, 231, 231, 244, 244, 255, 255, 274, 274, 301, 301, 315, 315, 343, 343, 365, 365, 370, 370, 382, 382, 402, 402]}}, "density_of_states": {"bin_width_cm-1": 25, "percent_of_modes": [1, 14, 11, 4, 7, 2, 8, 6, 4, 9, 6, 0, 8, 5, 7, 9, 1]}, "mean_frequency_cm-1": 199, "mean_frequency_by_element_cm-1": {"Ag": 69, "Mg": 243, "Ge": 206, "S": 251}, "debye_temperature_of_the_mean_frequency_K": 381, "widest_gap_cm-1": 24, "branch_groups": [{"branches": 18, "range_cm-1": [0, 139], "kinetic_energy_percent": {"Ag": 59, "S": 19, "Ge": 15}}, {"branches": 16, "range_cm-1": [149, 275], "kinetic_energy_percent": {"S": 73, "Mg": 10}}, {"branches": 6, "range_cm-1": [299, 346], "kinetic_energy_percent": {"S": 53, "Mg": 45}}, {"branches": 8, "range_cm-1": [360, 420], "kinetic_energy_percent": {"S": 71, "Ge": 22}}], "zero_point_energy_meV_per_atom": 37.0, "vibrational_free_energy_meV_per_atom": {"50 K": 36, "100 K": 31, "200 K": 10, "298 K": -20, "600 K": -154, "1000 K": -392}, "vibrational_entropy_J_per_K_mol_atoms": {"50 K": 5.9, "100 K": 13.3, "200 K": 25.3, "298 K": 33.9, "600 K": 50.4, "1000 K": 63.0}, "isochoric_heat_capacity_J_per_K_mol_atoms": {"50 K": 7.8, "100 K": 13.9, "200 K": 20.3, "298 K": 22.6, "600 K": 24.3, "1000 K": 24.7}, "isochoric_specific_heat_at_298_K_J_per_g_K": 0.41, "mean_on_site_force_constant_N_per_m": {"Ag": 47, "Mg": 99, "Ge": 250, "S": 138}, "rms_displacement_along_one_axis_at_298_K_Å": {"Ag": 0.176, "Mg": 0.13, "Ge": 0.105, "S": 0.123}, "rms_displacement_along_one_axis_at_0_K_Å": {"Ag": 0.055, "Mg": 0.063, "Ge": 0.043, "S": 0.055}, "rms_displacement_by_axis_at_298_K_Å": {"Ag": {"a": 0.202, "b": 0.163, "c": 0.159}, "Mg": {"a": 0.124, "b": 0.134, "c": 0.13}, "Ge": {"a": 0.103, "b": 0.107, "c": 0.104}, "S": {"a": 0.127, "b": 0.121, "c": 0.121}}}, "ground_state": {"method": "r²SCAN", "program": "dft", "energy_above_hull_meV_per_atom": 8, "magnetic_order": "none"}, "notes_on_the_results": {"notes": ["The zone's boundary is listed only where a wave doubles the cell. The softest mode there has 69% of its kinetic energy on Ag and 19% on S, and moves the atoms mostly along a. Ag moves furthest."]}, "run_times": {"this_property": ["r²SCAN single point (16 atoms, 64 k-points): 37 s on 4 vCPUs (AMD EPYC).", "r²SCAN single point, 118 runs: from 11 s (16 atoms, 64 k-points) to 46 s (32 atoms, 32 k-points) on 16 vCPUs (AMD EPYC), summing to 48 min.", "r²SCAN DFPT permittivity and Born charges with their ground state (16 atoms, 48 k-points, further k-points of its own for the field's response): 79 s on 16 vCPUs (AMD EPYC).", "phonopy, phonon spectrum and thermal properties from given force constants (16 atoms): 5 s on 4 vCPUs (Intel Xeon).", "phonopy, phonon density of states from given force constants (16 atoms): 2 s on 4 vCPUs (Intel Xeon).", "phonopy, phonon dispersion from given force constants (16 atoms): 2 s on 4 vCPUs (Intel Xeon).", "Together these used 13 vCPU-hours."]}}